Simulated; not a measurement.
{"property": "hyperfine couplings of a paramagnetic defect, as ESR and ENDOR would see them", "host": "rock-salt MgO", "formula": "MgO", "defect": "Tc on a site of Mg", "symbol": "Tc_Mg", "charge": 0, "spin_S": "1/2", "method": "Every coupling is calculated by DFT, and not measured, in the plane-wave PAW program VASP 6.6.1 (a patched build), with the tensors as in Szász, Hornos, Marsman and Gali (Phys. Rev. B 88, 075202). Each is under its method's name: the screened hybrid HSE06; DD-PBE0, an unscreened hybrid with a share of 1/ε∞ = 0.333 of exact exchange (with ε∞ from r²SCAN in our DFT code); the meta-GGA r²SCAN; or the GGA PBEsol. With less exact exchange a trapped carrier tends to spread further. The cell has 160 sites, on r²SCAN's lattice from our DFT code, with the Γ point alone, a cutoff of 405 eV and the PAW files Mg_pv, O and Tc_sv_GW. The starting structure and the spin came from an earlier search over sites, shapes and spins, in r²SCAN and HSE06 in our DFT code. HSE06 relaxed it at that spin, aiming at forces under 0.05 eV/Å. Each method was then made self-consistent at that one structure and spin, from HSE06's orbitals. The contact term includes VASP's perturbative term for the core's polarisation at O and Tc, which VASP finds with a GGA's potential in every method. It leaves out the frozen core's polarisation at Mg. The calculation is scalar-relativistic, with no spin–orbit coupling, and so has no g shift and no orbital term. It has no vibrations either. Nuclear spins, moments and abundances are from EasySpin's table, after Stone (IAEA INDC(NDS)-0658 and 0650).", "lab_check": "For transition-metal guests' own nuclei, the method missed its check against 28 measured couplings: HSE06's median error in a coupling's size was 39%, with 8 within 30%. DD-PBE0's was 39%, r²SCAN's 51% and PBEsol's 48%. Even the 16 d³ and d⁵ ions of V to Fe, which have little orbital moment, were all too small in size in HSE06, by 30 to 57%. The 5 d⁷ and d⁸ ions of Co, Ni and Cu, whose orbital term is left out, were all too large, by 15 to 216%. For nuclei other than transition-metal guests' own, the method passed its check against 73 measured couplings of 45 centres: HSE06's median error in a coupling's size was 7%, with 65 within 30%. DD-PBE0's was 7%, r²SCAN's 10% and PBEsol's 19%. HSE06's median error in 16 measured quadrupole couplings' sizes was 8%, and 58 of 71 centres had the point group of their source's model. Signs weren't checked, and many of the measured values were read from abstracts or from others' tables. Another 8 measured centres have no finished calculation.", "known_error": "In tests in HSE06 on a few centres, the largest coupling of the atom with the most spin changed by up to 7% in a cell twice as large (5 centres, in SiC, AlN, Si₃N₄ and HfO₂), by up to 3% with a higher cutoff and finer grids (9 centres), and by under 1% when relaxed further (10). In the first two of those tests, weaker couplings changed by up to 11% and 6%. All of those were at the Γ point. For five more centres in smaller cells of InGaZnO₄, In₂O₃ and ZnO, three of them at a mean-value point, the higher cutoff and finer grids changed none by over 4%. In narrower gaps the spin reaches further, and the errors are larger: for Se⁺ in Si, in PBEsol, 512 sites on a mesh changed the nearest Si's coupling by about 20%, and a weaker one by over a factor of two. Each PAW file was tested on a few small radicals or free ions, against all-electron X2C in PySCF in the same functional, with the coupling's operator by our own code. Each isotope below has VASP's error in a for the worst test with s-like spin, and for the worst with pure p or d spin, whose a comes from polarisation alone, where there was such a test. Those errors are percentages of the all-electron HSE06 value, and a positive one lies on the side away from zero. With p or d spin, much of r²SCAN's and PBEsol's difference from HSE06 in a is this error in the core's treatment, so b and the atoms' spins compare the functionals more fairly. The field gradients weren't tested in that way. Quadrupole couplings of B, Zn, Ga, Ge and In may be somewhat off. Searching 47 defects again, with three times the random moves, found a state that was over 0.1 eV lower at 5 of their 154 stable charges (3%), all in oxides.", "definitions": "Couplings are for H = S·A·I, with the state's whole spin S, and include the sign of the isotope's magnetic moment. The isotropic part a is the contact term. The axial part b is half of the dipolar principal value of largest size, so an axial tensor has a + 2b along its axis and a − b across it. At g = 2, 28.0 MHz splits a line by 1 mT. Vzz is the electric field gradient's principal value of largest size, and η is |Vxx − Vyy|/|Vzz|. In the methods other than HSE06, b and Vzz are from the principal values whose axes lie nearest to HSE06's. An atom's spin is the net spin, in electrons, of all the space that is nearer to it than to any other atom, so a vacancy's is shared among its neighbours. The parts by angular momentum are those within its PAW sphere, which misses much of a diffuse orbital and can take in some of a neighbour's. Places are in Å from the defect's middle. They and the axes are in the Cartesian frame of the primitive cell below. A small v is a vacancy.", "notes": ["Spin lies in the d shell of Tc. Except in high-spin d⁵ and octahedral d³, the missing orbital term can change its couplings by up to a factor of three, or even their sign."], "structure_in_HSE06": {"in_words": "One Tc lies on a 6-fold site of Mg, with 6 O at 2.15 to 2.21 Å.", "atoms_as_element_x_y_z_spin": ["Tc 0.00 0.00 0.00 0.83", "O 0.00 -2.15 0.00 0.04", "O 0.00 2.15 0.00 0.04", "O -2.15 0.00 0.00 0.04", "O 2.15 0.00 0.00 0.04", "O 0.00 0.00 2.21 0.00", "O 0.00 0.00 -2.21 0.00"]}, "spin_on_all_atoms_by_element": {"HSE06": {"Mg": 0.01, "O": 0.15, "Tc": 0.83}, "DD-PBE0": {"Mg": 0.01, "O": 0.15, "Tc": 0.84}, "r²SCAN": {"Mg": 0.01, "O": 0.17, "Tc": 0.82}, "PBEsol": {"Mg": 0.02, "O": 0.19, "Tc": 0.79}}, "isotopes": {"⁹⁹Tc": {"I": "9/2", "γ/2π_MHz/T": 9.629, "Q_barn": -0.129, "natural_abundance_percent": 0.0, "tests_on_radicals": {"with pure d spin": {"all_electron_a_in_HSE06_MHz": -621, "VASP's_error_percent": {"HSE06": 1, "r²SCAN": 2, "PBEsol": 0}}}}, "¹⁷O": {"I": "5/2", "γ/2π_MHz/T": -5.774, "Q_barn": -0.0256, "natural_abundance_percent": 0.038, "tests_on_radicals": {"with s-like spin": {"all_electron_a_in_HSE06_MHz": -275, "VASP's_error_percent": {"HSE06": 3, "r²SCAN": 15, "PBEsol": 6}}, "with pure p spin": {"all_electron_a_in_HSE06_MHz": -58.8, "VASP's_error_percent": {"HSE06": 5, "r²SCAN": 69, "PBEsol": 19}}, "VASP's_error_in_b_in_HSE06_percent": 2}}, "²⁵Mg": {"I": "5/2", "γ/2π_MHz/T": -2.608, "Q_barn": 0.199, "natural_abundance_percent": 10.0, "tests_on_radicals": {"with s-like spin": {"all_electron_a_in_HSE06_MHz": -177, "VASP's_error_percent": {"HSE06": 0, "r²SCAN": -6, "PBEsol": 0}}, "VASP's_error_in_b_in_HSE06_percent": 1}}}, "about_the_shells": "No symmetry was imposed on the runs. The approximate point group has those of the crystal's operations that keep the nearby atoms within 0.07 Å (0.2 Å in a flexible network, if its bonds match), and the main spins and their couplings within 15%, in HSE06 or on a mesh if one was run. Spins and tensors are averaged over it, since the supercell and its k-point often have less symmetry than the defect. Where they split like nuclei by more than that, the group found is too low. A shell is the nuclei of one element that lie about as far from the defect's middle and whose principal values match within about 5% of the largest, by symmetry or by chance. Its values are their mean, and its place, neighbours and axis are those of one of them. Only the defect's own atoms, those with the most spin and the most strongly coupled are given, and none that lies nearly as close to the defect's image in the next cell. The values are for one frozen structure, whose spin can be gathered on fewer atoms than ESR finds. A real centre that hops or tunnels between like distortions shows their average, and one on another of the host's sites may differ.", "approximate_point_group": "D4h", "shells": [{"nucleus": "⁹⁹Tc", "count": 1, "role": "the defect's own and the one with the most spin in HSE06", "place_Å": "0.00 0.00 0.00", "neighbours": "6 O at 2.15 to 2.21 Å", "spin_on_each_atom": {"HSE06": 0.834, "DD-PBE0": 0.842, "r²SCAN": 0.821, "PBEsol": 0.792}, "spin_in_its_sphere_in_HSE06": {"s": 0.003, "p": 0.002, "d": 0.755, "f": 0.001}, "isotropic_a_MHz": {"HSE06": -361, "DD-PBE0": -408, "r²SCAN": -384, "PBEsol": -246}, "core's_part_of_a_in_HSE06_MHz": -70.6, "axial_b_MHz": {"HSE06": -132, "DD-PBE0": -133, "r²SCAN": -123, "PBEsol": -129}, "principal_values_in_HSE06_MHz": [-626, -229, -229], "axis_of_b_in_HSE06": "0.00 0.00 1.00", "quadrupole_coupling_eQVzz/h_MHz": {"HSE06": 45.9, "DD-PBE0": 45.9, "r²SCAN": 44.5, "PBEsol": 45.2}, "η_in_HSE06": 0.0}, {"nucleus": "¹⁷O", "count": 4, "place_Å": "0.00 -2.15 0.00", "from_the_nearest_atom_with_the_most_spin_Å": 2.15, "neighbours": "5 Mg at 2.07 to 2.12 Å and 1 Tc at 2.15 Å", "spin_on_each_atom": {"HSE06": 0.039, "DD-PBE0": 0.038, "r²SCAN": 0.043, "PBEsol": 0.046}, "spin_in_its_sphere_in_HSE06": {"p": 0.018}, "isotropic_a_MHz": {"HSE06": -0.7, "DD-PBE0": -0.97, "r²SCAN": -5.1, "PBEsol": 0.41}, "core's_part_of_a_in_HSE06_MHz": 3.39, "axial_b_MHz": {"HSE06": -5.92, "DD-PBE0": -5.75, "r²SCAN": -6.01, "PBEsol": -6.62}, "principal_values_in_HSE06_MHz": [-12.6, 5.89, 4.55], "axis_of_b_in_HSE06": "1.00 0.00 0.00", "quadrupole_coupling_eQVzz/h_MHz": {"HSE06": -2.21, "DD-PBE0": -2.15, "r²SCAN": -2.21, "PBEsol": -2.36}, "η_in_HSE06": 0.64}, {"nucleus": "¹⁷O", "count": 8, "place_Å": "4.21 -2.10 0.00", "from_the_nearest_atom_with_the_most_spin_Å": 4.7, "neighbours": "6 Mg at 2.09 to 2.10 Å", "spin_on_each_atom": {"HSE06": 0.001, "DD-PBE0": 0.001, "r²SCAN": 0.001, "PBEsol": 0.001}, "isotropic_a_MHz": {"HSE06": -0.55, "DD-PBE0": -0.5, "r²SCAN": -0.71, "PBEsol": -0.77}, "core's_part_of_a_in_HSE06_MHz": 0.08, "axial_b_MHz": {"HSE06": -0.21, "DD-PBE0": -0.2, "r²SCAN": -0.24, "PBEsol": -0.26}, "principal_values_in_HSE06_MHz": [-0.96, -0.34, -0.33], "axis_of_b_in_HSE06": "0.83 -0.56 0.00", "quadrupole_coupling_eQVzz/h_MHz": {"HSE06": -0.05, "DD-PBE0": -0.05, "r²SCAN": -0.04, "PBEsol": -0.04}}, {"nucleus": "¹⁷O", "count": 2, "place_Å": "0.00 0.00 -2.21", "from_the_nearest_atom_with_the_most_spin_Å": 2.21, "neighbours": "5 Mg at 2.03 to 2.09 Å and 1 Tc at 2.21 Å", "spin_on_each_atom": {"HSE06": -0.004, "DD-PBE0": -0.004, "r²SCAN": -0.005, "PBEsol": -0.004}, "spin_in_its_sphere_in_HSE06": {"p": -0.005}, "isotropic_a_MHz": {"HSE06": 0.75, "DD-PBE0": 0.94, "r²SCAN": 0.95, "PBEsol": 0.27}, "core's_part_of_a_in_HSE06_MHz": -0.79, "axial_b_MHz": {"HSE06": -0.02, "DD-PBE0": -0.05, "r²SCAN": 0.13, "PBEsol": 0.01}, "principal_values_in_HSE06_MHz": [0.76, 0.76, 0.71], "quadrupole_coupling_eQVzz/h_MHz": {"HSE06": -2.4, "DD-PBE0": -2.32, "r²SCAN": -2.38, "PBEsol": -2.63}, "η_in_HSE06": 0.0}, {"nucleus": "²⁵Mg", "count": 4, "place_Å": "2.11 -2.11 0.00", "from_the_nearest_atom_with_the_most_spin_Å": 2.99, "neighbours": "6 O at 2.09 to 2.12 Å", "spin_on_each_atom": {"HSE06": 0.003, "DD-PBE0": 0.002, "r²SCAN": 0.003, "PBEsol": 0.005}, "isotropic_a_MHz": {"HSE06": -0.2, "DD-PBE0": -0.06, "r²SCAN": -0.38, "PBEsol": -0.97}, "axial_b_MHz": {"HSE06": -0.15, "DD-PBE0": -0.15, "r²SCAN": -0.14, "PBEsol": -0.17}, "principal_values_in_HSE06_MHz": [-0.51, -0.05, -0.04], "axis_of_b_in_HSE06": "0.71 -0.71 0.00", "quadrupole_coupling_eQVzz/h_MHz": {"HSE06": 0.89, "DD-PBE0": 0.9, "r²SCAN": 0.96, "PBEsol": 0.88}}], "agreement_between_methods": {"about": "Each is against HSE06. The overlap is 1 − Σ|s − s′|/Σ(|s| + |s′|) over all atoms, and is 1 where their spins are the same. The counts and the mean are over the shells above that have a principal value of 5 MHz or more in HSE06, and the mean is of the changes' sizes, in the principal value whose axis lies nearest to that of HSE06's largest.", "DD-PBE0": {"overlap_of_the_atoms'_spins": 0.99, "shells_with_the_same_sign_of_a": "2 of 2", "same_strongest_shell": true, "mean_change_in_the_largest_principal_value_percent": 4}, "r²SCAN": {"overlap_of_the_atoms'_spins": 0.98, "shells_with_the_same_sign_of_a": "2 of 2", "same_strongest_shell": true, "mean_change_in_the_largest_principal_value_percent": 18}, "PBEsol": {"overlap_of_the_atoms'_spins": 0.96, "shells_with_the_same_sign_of_a": "1 of 2", "same_strongest_shell": true, "mean_change_in_the_largest_principal_value_percent": 11}}, "host_crystal": {"space_group": "Fm-3m", "primitive_cell_Å": ["2.1019 -2.1019 0.0000", "-2.1019 0.0000 -2.1019", "2.1019 2.1019 0.0000"], "supercell_matrix": [[1, 4, 5], [-1, -2, 3], [3, -2, -1]], "nearest_image_Å": 12.6}, "run_times": ["a rough start in PBEsol or PBEsol+U, an HSE06 relaxation, and the couplings in HSE06 and then in the three other methods, in VASP (160 atoms): 4,469 s on 16 vCPUs (Intel Xeon)."]}